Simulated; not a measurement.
{"formula": "NiAuSn4", "space_group": "P2_1/c", "property": "relaxed structure and formation energy", "method": {"name": "r²SCAN", "program": "dft", "known_error": "On alloys and other crystals with few anions or none in our tests, it missed measured formation enthalpies by 0.05 eV per atom and volumes by 1.5% on average. Its competing phases and elements may have used any of our builds. Put on one zero, their energies agreed within 0.13 meV per atom in nine of ten, but about one magnetic run in fifty ended in another state."}, "notes": ["A learned potential took the relaxation's first steps, and DFT finished it. No distortion of lower symmetry was looked for, except any that an order of spins or orbitals brings, so the crystal may be unstable against one.", "The values with spin–orbit coupling rest on a further run, with no atom moved. All the others leave it out.", "The hull is built from a list of measured and predicted phases of these elements, in the same method. Most of those were relaxed by a learned potential and then loosely by DFT, which in a few left the potential's cell as it was.", "In our tests the cohesive energies of 22 transition metals missed by 0.4 eV per atom on average, and a compound carries its elements' errors in proportion.", "The states at the Fermi level are averaged over about 0.1 eV.", "A label such as Sn1 counts that element's sites, in the structure's order.", "The formation energy is relative to ferromagnetic fcc Ni, fcc Au and grey Sn.", "Our list of phases has no other structure of this formula, so none was compared.", "r²SCAN puts grey tin, the reference for Sn, about 0.1 eV per atom too far below white tin, the metal (against the real difference in Mehl et al., arXiv:2010.07168). So a metal's formation energy can be about 0.1 eV too high for each Sn atom, as our fit to measured intermetallics also finds, with a wide scatter. That changes its energy above the hull only where elemental Sn is a competing phase."], "values": {"formation_energy_eV_per_atom": -0.042, "energy_above_hull_meV_per_atom": 89, "cohesive_energy_eV_per_atom": 3.56, "band_gap_eV": 0.0, "states_at_fermi_level_per_eV_per_atom": 0.38, "unenhanced_sommerfeld_coefficient_mJ_per_K2_per_mol_of_atoms": 0.89, "density_g_per_cm3": 8.7, "volume_Å3_per_atom": 23.25, "magnetic_order": "none", "formation_energy_with_spin_orbit_eV_per_atom": -0.042, "band_gap_with_spin_orbit_eV": 0.0, "states_at_fermi_level_with_spin_orbit_per_eV_per_atom": 0.39, "dimensions_of_bonding": 3, "is_polar": false, "nearest_neighbours_Å": {"Ni–Sn": 2.49, "Au–Sn": 2.76}, "neighbours": {"Ni": "6 Sn (2 at 2.49, 2 at 2.54 and 2 at 2.55 Å) [octahedron, angles 85 to 95°]", "Au": "6 Sn (4 at 2.76 and 2 at 3.25 Å) [octahedron, uneven bonds, angles 78 to 102°]", "Sn1": "2 Ni at 2.54 and 2.55 Å (132° apart), 1 Sn at 2.95 Å and 1 Au at 3.25 Å", "Sn2": "1 Ni at 2.49 Å, 2 Au at 2.76 Å and 1 Sn at 2.89 Å"}, "lowest_mixture_of_other_formulas": [{"formula": "NiAuSn2", "space_group": "P-3m1", "share_of_atoms": 0.667, "formation_energy_eV_per_atom": -0.196, "structure_is_from": "the Materials Project"}, {"formula": "Sn", "share_of_atoms": 0.333}], "energy_above_that_mixture_meV_per_atom": 89}, "structure": {"cell": {"a": 6.503, "b": 6.537, "c": 6.615, "beta": 97.33}, "sites": [["Ni", "2a", 0, 0, 0], ["Au", "2d", 0.5, 0, 0.5], ["Sn", "4e", 0.0726, 0.1495, 0.6604], ["Sn", "4e", 0.3613, 0.6213, 0.6059]], "relaxed_in": "r²SCAN", "before_relaxation": {"source": "a calculated one from the Alexandria database", "space_group": "P2_1/c", "cell": {"a": 6.401, "b": 6.685, "c": 6.739, "beta": 97.98}, "sites": [["Ni", "2a", 0, 0, 0], ["Au", "2d", 0.5, 0, 0.5], ["Sn", "4e", 0.0826, 0.1522, 0.6637], ["Sn", "4e", 0.3678, 0.6274, 0.6106]]}}, "notes_on_the_results": {"notes": ["No lower state came from starting with parallel spins."]}, "run_times": {"relaxation_and_ground_state": ["The learned potential PET-OMat, first guess at the structure, which DFT may not use (12 atoms): 15 s on 4 vCPUs (AMD EPYC).", "r²SCAN single point, 2 runs (12 atoms): 27 s (120 k-points, light settings) and 30 s (36 k-points, spin-polarised) on 4 vCPUs (Intel Xeon).", "r²SCAN single point, 3 runs (12 atoms): from 18 s (120 k-points, spin-polarised, light settings) to 19 s (320 k-points) on 16 vCPUs (Intel Xeon), summing to 56 s.", "r²SCAN relaxation, 2 runs (12 atoms, 7 steps): 34 s (150 k-points) and 57 s (320 k-points) on 16 vCPUs (Intel Xeon).", "r²SCAN single point with band energies (12 atoms, 160 k-points, bands at 260 k-points): 25 s on 16 vCPUs (Intel Xeon).", "r²SCAN single point with density of states (12 atoms, 80 k-points, 640-point k-mesh for the density of states): 21 s on 16 vCPUs (Intel Xeon).", "r²SCAN+SOC single point with density of states (12 atoms, 80 k-points, 640-point k-mesh for the density of states): 2.4 min on 16 vCPUs (Intel Xeon).", "Together these used 94 vCPU-minutes."]}}